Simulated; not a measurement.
{"formula": "Zr2Mn3Al", "space_group": "C2/m", "property": "magnetic moments under pressure", "method": {"name": "r²SCAN, from cells of slightly less and more volume with the shape and atoms relaxed, at 0 K", "program": "dft", "known_error": "In our tests of r²SCAN on three strongly magnetic metals, the net moment's fall with pressure was within 12% of the measured one in two of them, but three times too small in YFe₂, and in 29 crystals whose d ln m/d ln V was 1 or more, another meta-GGA found no magnetic order in half, and typically differed by a factor of two in the rest."}, "notes": ["r²SCAN can give V, Cr or Mn moments that are too large, or that the real metal lacks, and may then make it far too soft. In one test, on ten metals in which a third or more of the atoms were of those elements and had at least 1 μB, three bulk moduli were 24 to 43% below the measured ones, and the rest within 18%.", "The remaining notes are on the crystal's structure and ground state.", "r²SCAN can give a metal moments that are too large, or that the real one lacks, and can choose the wrong order.", "r²SCAN's large moments on Mn made several metals' volumes over 5% too large in our tests."], "caution": "The crystal's structure or ground state is in some doubt; see the notes after the results.", "structure": {"cell": {"a": 8.868, "b": 5.33, "c": 5.23, "beta": 124.74}, "sites": [["Zr", "4i", 0.3823, 0, 0.6379], ["Mn", "2a", 0, 0, 0], ["Mn", "4e", 0.25, 0.25, 0], ["Al", "2c", 0, 0, 0.5]], "relaxed_in": "r²SCAN", "starting_structure": "a calculated one from the Alexandria database"}, "values": {"log_moment_slope_with_log_volume": 1.18, "hydrostatic_bulk_modulus_GPa": 88.5}, "ground_state": {"method": "r²SCAN", "program": "dft", "energy_above_hull_meV_per_atom": null, "magnetic_order": "antiferromagnetic"}, "notes_on_the_results": {"notes": ["With 2% less and more volume (steps of 0.02 in ln V), and the shape and atoms relaxed, in the same magnetic order, the pressure changes by +1.84 and −1.70 GPa, which is a bulk modulus of 88.5 GPa. Each 1% of volume changes a by 0.38%, b by 0.33% and c by 0.31%, and the angles too.", "The integral of the spin density's size, which is 1.95 μB per atom, changes by −2.40% when squeezed and by +2.32% when stretched, so d ln m/d ln V is 1.18.", "The remaining notes are on the crystal's structure and ground state.", "A non-collinear magnetic order, of which none was calculated, is likely to be lower.", "Against the structure on which the magnetic orders were first compared, the lowest one's relaxation strains the crystal by up to 3.9% and shifts atoms by up to 0.08 Å.", "The starting and relaxed structures are both distorted forms of one more symmetric crystal, but about different axes of it. The given structure, and any values by direction, are those of one domain of that distortion. A mixture of domains, or warmth, could average the distortion out."]}, "run_times": {"this_property": ["r²SCAN relaxation in a fixed cell, 9 runs (12 atoms, 500 k-points, spin-polarised): from 27 s (1 step) to 2.4 min (3 steps) on 16 vCPUs (Intel Xeon), summing to 11 min."]}}